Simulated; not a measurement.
{"formula": "NbSe3", "space_group": "P2_1/m", "property": "the elastic constants, and the bulk, shear and Young's moduli", "method": {"name": "small strains, starting from the crystal as relaxed in r²SCAN+rVV10", "program": "our DFT code", "run_in": "r²SCAN+rVV10", "as_run": ["Our DFT code strained the relaxed crystal, in r²SCAN+rVV10."], "by_quantity": ["bulk modulus: r²SCAN+rVV10, Hill's mean"], "in_general": "The cell is strained slightly along each independent direction, its atoms are relaxed, and the elastic constants are read from the stresses, in the ground state's own method and magnetic order. The moduli are Hill's means for a dense polycrystal at 0 K. They say how a perfect crystal gives at first, and nothing of when it yields or breaks. Our DFT code, VASP or ABINIT gives the forces and stresses, and our own scripts fit the constants to them. Outside our DFT code they also relax the atoms, and they correct VASP's stress for its cutoff."}, "notes": ["Our DFT code strained the relaxed crystal, in r²SCAN+rVV10."], "caution": "Some of these results are doubtful; see the notes after them.", "values": {"bulk_modulus_in_GPa": 45, "shear_modulus_in_GPa": 27, "Young's_modulus_in_GPa": 68}, "structure": {"cell": {"a": 10.087, "b": 3.495, "c": 15.586, "beta": 108.17}, "sites": [["Nb", "2e", 0.0351, 0.25, 0.3825], ["Nb", "2e", 0.3338, 0.25, 0.0389], ["Nb", "2e", 0.3886, 0.25, 0.7066], ["Se", "2e", 0.1235, 0.25, 0.5671], ["Se", "2e", 0.406, 0.25, 0.2241], ["Se", "2e", 0.4619, 0.25, 0.906], ["Se", "2e", 0.5807, 0.25, 0.4124], ["Se", "2e", 0.7551, 0.25, 0.586], ["Se", "2e", 0.7784, 0.25, 0.2518], ["Se", "2e", 0.8281, 0.25, 0.0754], ["Se", "2e", 0.8394, 0.25, 0.9254], ["Se", "2e", 0.934, 0.25, 0.7368]], "relaxed_in": "r²SCAN+rVV10", "starting_structure": "a measured one from the Crystallography Open Database"}, "notes_on_the_results": {"notes": ["Elastic constants in GPa (atoms relaxed under strains of about 2%, x along a and y in the plane of a and b): C₁₁ = 56.7, C₁₂ = 18.6, C₁₃ = 25.8, C₂₂ = 162, C₂₃ = 23.1, C₃₃ = 92.6, C₄₄ = 33.3, C₅₅ = 25.1, C₆₆ = 18.9, C₁₅ = 2.6, C₂₅ = 5.1, C₃₅ = 15.9, C₄₆ = 12.8.", "A polycrystal, by Hill's mean: bulk modulus 45.2 GPa, shear modulus 27.1 GPa, Young's modulus 67.7 GPa, Poisson's ratio 0.25. The crystal is so anisotropic that the mean is only a rough guide, since Reuss's and Voigt's bounds put the shear modulus between 22.4 and 31.7 GPa.", "A strain moves atoms by up to 0.12 Å, so a constant may depend on the strain's size."]}, "run_times": {"this_calculation": ["Our DFT code, r²SCAN+rVV10 relaxation in a fixed cell for the elastic constants, 19 runs (24 atoms, 360 k-points): from 3.4 min (3 steps) to 19 min (9 steps) on 16 vCPUs (AMD EPYC), summing to 3.9 h.", "Our DFT code, r²SCAN+rVV10 single point for the elastic constants (24 atoms, 360 k-points): 74 s on 16 vCPUs (AMD EPYC).", "Together these used 63 vCPU-hours."]}}